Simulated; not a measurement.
{"formula": "BeBrCl", "space_group": "Ima2", "property": "band gap under pressure", "method": {"name": "r²SCAN+rVV10, from cells of slightly less and more volume with the shape and atoms relaxed, at 0 K", "program": "dft", "known_error": "In our tests of r²SCAN on nine mostly stiff crystals without moments, the gap's dE/d ln V was on average 1.0 eV from the measured one and its dE/dP 7 meV per GPa, though a soft crystal's error per GPa can be many times that."}, "notes": ["Its molecules, chains or layers are only weakly bound to one another, so the modulus, and any slope per GPa, is rough.", "The remaining notes are on the crystal's structure and ground state.", "The gap of a halide in r²SCAN+rVV10 is typically 25 to 35% too narrow, by our tests."], "structure": {"cell": {"a": 5.357, "b": 5.405, "c": 10.016}, "sites": [["Be", "4a", 0, 0, 0], ["Br", "4b", 0.25, 0.2305, 0.1202], ["Cl", "4b", 0.25, 0.6956, 0.3909]], "relaxed_in": "r²SCAN+rVV10", "starting_structure": "a calculated one from the Open Quantum Materials Database"}, "values": {"gap_slope_with_pressure_meV_per_GPa": -187, "gap_slope_with_log_volume_eV": 1.97, "least_direct_gap_slope_with_log_volume_eV": 2.66, "hydrostatic_bulk_modulus_GPa": 10.6}, "ground_state": {"method": "r²SCAN+rVV10", "program": "dft", "energy_above_hull_meV_per_atom": 10, "band_gap_eV": 6.31, "magnetic_order": "none"}, "notes_on_the_results": {"notes": ["With 2% less and more volume (steps of 0.02 in ln V), and the shape and atoms relaxed, the pressure changes by +0.23 and −0.19 GPa, which is a bulk modulus of 10.6 GPa. Each 1% of volume changes a by 0.09%, b by 0.52% and c by 0.39%.", "The r²SCAN+rVV10 gap changes by −43 meV when squeezed and by +36 meV when stretched, so dE/d ln V is 1.97 eV and dE/dP is −186.9 meV per GPa.", "The least direct gap changes by −59 meV when squeezed and by +47 meV when stretched, so its dE/d ln V is 2.66 eV and its dE/dP is −251.4 meV per GPa."]}, "run_times": {"this_property": ["r²SCAN+rVV10 relaxation in a fixed cell, 6 runs (6 atoms, 245 k-points): from 4 s to 9 s (both of those: 1 step) on 16 vCPUs (Intel Xeon), summing to 41 s.", "r²SCAN+rVV10 single point with band energies, 3 runs (6 atoms, 72 k-points, bands at 31 k-points): 9 to 10 s each on 4 vCPUs (Intel Xeon), summing to 29 s.", "Together these used 13 vCPU-minutes."]}}